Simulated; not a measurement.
{"formula": "Sc6SeS3", "space_group": "P2_1/m", "property": "orbital make-up of the electronic states", "method": {"name": "r²SCAN, with Löwdin's projections of the states", "program": "our DFT code", "known_error": "In our tests on 61 crystals, our DFT code and VASP agreed within 0.05 eV on a centre and 1 point on a share nine times in ten, but another choice of orbitals often changes a share by 10 to 60% of itself, and typically moves a centre by 0.1 eV, or by 0.3 for an early metal's d and 0.7 for a metal's p."}, "notes": ["Our DFT code projects the states on free atoms' orbitals, made orthogonal by Löwdin's method, and our own script averages over energy, so counts and shares are approximate.", "A shell's centre is the mean energy of the middle 80% of its filled states, over all its element's atoms, and its marks are the means around their 10% and 90% points. Its count includes its share of the bonds, so a formally empty shell has one too.", "Energies are from the Fermi level, and states are counted down to −17 eV. A shell may have gaps between its marks, so its centre is a mean and needn't be a level. Weight in a distant band can pull a mark far out, and the centre too.", "Densities of states are of both spins, and are converged to about 5%, except beside narrow peaks and in dips. Those at the Fermi level are averaged over about 0.1 eV, so beside a steep edge they take in its tail.", "The rest of the states lies in shells that aren't named, such as most elements' outer s, or in no orbital, as between the atoms. Most metals' empty p shells aren't projected on, so their neighbours' counts and shares take in part of that weight.", "The d shell of Sc is wide enough to take in part of the neighbours' states, so its weight in the filled states and at the Fermi level can be too high.", "These states are calculated without spin–orbit coupling, which would split Se 4p."], "caution": "The crystal's structure or ground state is in some doubt; see the notes after the results.", "structure": {"cell": {"a": 10.696, "b": 3.619, "c": 11.145, "beta": 114.48}, "sites": [["Sc", "2e", 0.0323, 0.25, 0.3982], ["Sc", "2e", 0.2513, 0.25, 0.7647], ["Sc", "2e", 0.407, 0.25, 0.5674], ["Sc", "2e", 0.4356, 0.25, 0.1212], ["Sc", "2e", 0.7714, 0.25, 0.7301], ["Sc", "2e", 0.8911, 0.25, 0.0522], ["Se", "2e", 0.7897, 0.25, 0.4348], ["S", "2e", 0.0228, 0.25, 0.7753], ["S", "2e", 0.4128, 0.25, 0.3411], ["S", "2e", 0.652, 0.25, 0.0605]], "relaxed_in": "r²SCAN", "starting_structure": "a calculated one from the Alexandria database"}, "values": {"filled_shells": {"Sc 3d": {"electrons_per_atom": 2.0, "centre_eV": -2.27, "lower_mark_eV": -7.9, "upper_mark_eV": -0.3}, "Se 4p": {"electrons_per_atom": 4.6, "centre_eV": -5.2, "lower_mark_eV": -6.6, "upper_mark_eV": -4.2}, "S 3p": {"electrons_per_atom": 4.7, "centre_eV": -5.45, "lower_mark_eV": -6.6, "upper_mark_eV": -4.4}}, "states_at_the_fermi_level_per_eV_per_atom": 0.47, "mean_states_per_eV_per_atom_in_ranges_from_the_fermi_level": {"−1.5 to 0 eV": 0.65, "−0.3 to 0 eV": 0.54, "0 to 0.3 eV": 0.48, "0 to 1.5 eV": 0.74}, "shares_at_the_fermi_level_percent": {"Sc 3d": 84, "S 3p": 3, "Se 4p": 1, "the rest": 12}, "states_at_the_fermi_level_per_eV_per_atom_of_its_element": {"Sc 3d": 0.65, "Se 4p": 0.037, "S 3p": 0.043}}, "ground_state": {"method": "r²SCAN", "program": "our DFT code", "energy_above_hull_meV_per_atom": 65, "magnetic_order": "ferromagnetic", "kind_of_order_is_decided_in_this_method": false}, "notes_on_the_results": {"notes": ["Within 1.5 eV of the Fermi level the density of states, per eV and atom and averaged over about 0.1 eV, is highest (1.10) at the upper end of that range. Within 1.5 eV of the Fermi level it is lowest (0.17) at the lower end of that range.", "The remaining notes are on the crystal's structure and ground state.", "The magnetic order is undecided, since a rougher run with opposed spins, which are slight within the atomic spheres, ended near or below parallel spins and wasn't followed up. DFT often gives a metal weak moments that the real one lacks, so this one's may not be real."]}, "run_times": {"this_property": ["Our DFT code, r²SCAN single point with density of states (20 atoms, 160 k-points, 882-point k-mesh for the density of states, spin-polarised): 3.7 min on 16 vCPUs (AMD EPYC)."]}}